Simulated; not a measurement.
{"formula": "Sr3AlHO4", "space_group": "I4/mcm", "property": "infrared spectrum", "method": {"name": "r²SCAN, from the harmonic vibrations at Γ and the Born charges", "program": "dft", "known_error": "In our tests of r²SCAN on 200 measured infrared and Raman lines of 41 crystals, half of the frequencies were within 1.6% and nine in ten within 7%, soft ones worst, but no intensity was compared with a measurement."}, "notes": ["By symmetry, the optical modes are 3A1g + 2B1g + 4B2g + 6Eg, seen in Raman spectra alone; 5A2u + 8Eu, seen in infrared spectra alone; and 2A1u + 3A2g + 3B1u + B2u, seen in neither.", "Only a few kinds of bond are examined in naming a mode's motion, so it may also stretch others.", "The lines are at their harmonic, transverse frequencies. Stability away from Γ wasn't calculated. Intensities are areas, averaged over directions and for a mole of the formula as it's written. A relative one has the largest as 100, and is null where symmetry forbids the line. Brackets give the direction of the field that is absorbed. Only the main shares of the kinetic energy are given.", "The remaining notes are on the crystal's structure and ground state.", "The gap in r²SCAN is typically 20 to 30% too narrow, by our tests."], "caution": "Some of these results are doubtful; see the notes after them.", "structure": {"cell": {"a": 6.735, "c": 11.178}, "sites": [["Sr", "4a", 0, 0, 0.25], ["Sr", "8h", 0.1681, 0.6681, 0], ["Al", "4b", 0, 0.5, 0.25], ["O", "16l", 0.1428, 0.6428, 0.3518], ["H", "4c", 0, 0, 0]], "relaxed_in": "r²SCAN", "starting_structure": "a calculated one from the Open Quantum Materials Database"}, "values": {"infrared_active_lines": 13, "strongest_line_cm-1": 623, "its_intensity_km_per_mol": 1296, "total_intensity_km_per_mol": 7273, "highest_polar_longitudinal_frequency_cm-1": 1062, "lines": [{"frequency_cm-1": 75, "symmetry": "A2g", "relative_intensity": null, "raman_active": false, "kinetic_energy": "Sr 82%, O 18%"}, {"frequency_cm-1": 79, "symmetry": "Eg", "relative_intensity": null, "raman_active": true, "kinetic_energy": "Sr 99%"}, {"frequency_cm-1": 92, "symmetry": "Eu (⊥ c)", "relative_intensity": 18, "raman_active": false, "kinetic_energy": "Sr 89%"}, {"frequency_cm-1": 116, "symmetry": "B1g", "relative_intensity": null, "raman_active": true, "kinetic_energy": "Sr 99%"}, {"frequency_cm-1": 120, "symmetry": "Eg", "relative_intensity": null, "raman_active": true, "kinetic_energy": "Sr 71%, O 16%"}, {"frequency_cm-1": 126, "symmetry": "A2u (∥ c)", "relative_intensity": 14, "raman_active": false, "kinetic_energy": "Sr 83%"}, {"frequency_cm-1": 130, "symmetry": "B2u", "relative_intensity": null, "raman_active": false, "kinetic_energy": "O 100%", "motion": "turns AlO₄ groups"}, {"frequency_cm-1": 142, "symmetry": "A2g", "relative_intensity": null, "raman_active": false, "kinetic_energy": "Sr 61%, O 39%"}, {"frequency_cm-1": 146, "symmetry": "B1u", "relative_intensity": null, "raman_active": false, "kinetic_energy": "Sr 100%"}, {"frequency_cm-1": 169, "symmetry": "A1g", "relative_intensity": null, "raman_active": true, "kinetic_energy": "Sr 100%"}, {"frequency_cm-1": 175, "symmetry": "Eu (⊥ c)", "relative_intensity": 11, "raman_active": false, "kinetic_energy": "Sr 79%"}, {"frequency_cm-1": 181, "symmetry": "Eg", "relative_intensity": null, "raman_active": true, "kinetic_energy": "O 70%, Sr 23%"}, {"frequency_cm-1": 189, "symmetry": "Eu (⊥ c)", "relative_intensity": 76, "raman_active": false, "kinetic_energy": "Sr 52%, O 40%"}, {"frequency_cm-1": 197, "symmetry": "B2g", "relative_intensity": null, "raman_active": true, "kinetic_energy": "Sr 80%"}, {"frequency_cm-1": 201, "symmetry": "Eu (⊥ c)", "relative_intensity": 10, "raman_active": false, "kinetic_energy": "O 97%", "motion": "turns AlO₄ groups"}, {"frequency_cm-1": 228, "symmetry": "A2u (∥ c)", "relative_intensity": 51, "raman_active": false, "kinetic_energy": "O 58%, Sr 37%"}, {"frequency_cm-1": 237, "symmetry": "A2g", "relative_intensity": null, "raman_active": false, "kinetic_energy": "Sr 57%, O 43%"}, {"frequency_cm-1": 243, "symmetry": "B1g", "relative_intensity": null, "raman_active": true, "kinetic_energy": "O 99%", "motion": "bends AlO₄ groups"}, {"frequency_cm-1": 247, "symmetry": "Eg", "relative_intensity": null, "raman_active": true, "kinetic_energy": "O 83%", "motion": "turns AlO₄ groups"}, {"frequency_cm-1": 270, "symmetry": "A1u", "relative_intensity": null, "raman_active": false, "kinetic_energy": "O 93%", "motion": "bends AlO₄ groups"}, {"frequency_cm-1": 291, "symmetry": "B2g", "relative_intensity": null, "raman_active": true, "kinetic_energy": "O 64%, Al 19%, Sr 18%", "motion": "shifts AlO₄ groups"}, {"frequency_cm-1": 314, "symmetry": "B1u", "relative_intensity": null, "raman_active": false, "kinetic_energy": "O 100%", "motion": "bends AlO₄ groups"}, {"frequency_cm-1": 420, "symmetry": "Eu (⊥ c)", "relative_intensity": 28, "raman_active": false, "kinetic_energy": "O 56%, Al 41%", "motion": "bends AlO₄ groups"}, {"frequency_cm-1": 421, "symmetry": "A1g", "relative_intensity": null, "raman_active": true, "kinetic_energy": "O 100%", "motion": "bends AlO₄ groups"}, {"frequency_cm-1": 433, "symmetry": "Eg", "relative_intensity": null, "raman_active": true, "kinetic_energy": "O 73%, Al 21%", "motion": "bends AlO₄ groups"}, {"frequency_cm-1": 450, "symmetry": "A2u (∥ c)", "relative_intensity": 6, "raman_active": false, "kinetic_energy": "O 60%, Al 35%", "motion": "bends AlO₄ groups"}, {"frequency_cm-1": 493, "symmetry": "B2g", "relative_intensity": null, "raman_active": true, "kinetic_energy": "O 68%, Al 29%", "motion": "bends AlO₄ groups"}, {"frequency_cm-1": 623, "symmetry": "A2u (∥ c)", "relative_intensity": 100, "raman_active": false, "kinetic_energy": "H 86%"}, {"frequency_cm-1": 692, "symmetry": "A1g", "relative_intensity": null, "raman_active": true, "kinetic_energy": "O 100%", "motion": "stretches Al–O symmetrically"}, {"frequency_cm-1": 695, "symmetry": "Eg", "relative_intensity": null, "raman_active": true, "kinetic_energy": "O 56%, Al 44%", "motion": "stretches Al–O antisymmetrically"}, {"frequency_cm-1": 695, "symmetry": "B1u", "relative_intensity": null, "raman_active": false, "kinetic_energy": "O 100%", "motion": "stretches Al–O symmetrically"}, {"frequency_cm-1": 695, "symmetry": "Eu (⊥ c)", "relative_intensity": 99, "raman_active": false, "kinetic_energy": "O 63%, Al 35%", "motion": "stretches Al–O antisymmetrically"}, {"frequency_cm-1": 700, "symmetry": "A1u", "relative_intensity": null, "raman_active": false, "kinetic_energy": "H 93%"}, {"frequency_cm-1": 744, "symmetry": "B2g", "relative_intensity": null, "raman_active": true, "kinetic_energy": "O 58%, Al 42%", "motion": "stretches Al–O antisymmetrically"}, {"frequency_cm-1": 758, "symmetry": "A2u (∥ c)", "relative_intensity": 26, "raman_active": false, "kinetic_energy": "O 47%, Al 40%", "motion": "stretches Al–O antisymmetrically"}, {"frequency_cm-1": 977, "symmetry": "Eu (⊥ c)", "relative_intensity": 100, "raman_active": false, "kinetic_energy": "H 99%"}, {"frequency_cm-1": 1039, "symmetry": "Eu (⊥ c)", "relative_intensity": 23, "raman_active": false, "kinetic_energy": "H 98%"}]}, "ground_state": {"method": "r²SCAN", "program": "dft", "energy_above_hull_meV_per_atom": 0, "magnetic_order": "none"}, "notes_on_the_results": {"notes": ["The second strongest line, at 977 cm⁻¹, is 100% as strong as the strongest, so a small error could make them change places.", "The Born charges, as means over directions and each element's atoms, are 2.37 for Sr, 2.48 for Al, −2.16 for O and −0.94 for H."]}, "run_times": {"this_property": ["r²SCAN DFPT Γ-point phonons, permittivity and Born charges with their ground state (18 atoms, 32 k-points, further k-points of its own for the field's response): 15 s on 16 vCPUs (AMD EPYC)."]}}